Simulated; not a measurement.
{"formula": "Ti6PtTe2", "space_group": "P-62m", "property": "plasma frequency and Fermi velocity", "method": {"name": "r²SCAN", "program": "The DFT code and BoltzTraP2 26.3.1", "known_error": "In our tests on 28 metals, its plasma frequencies missed the measured ones by 13% in the median and were mostly too high, most of all in the magnets Fe and FeSn, at 1.7 and 2.6 times the measured."}, "notes": ["BoltzTraP2 interpolated the bands from 294 irreducible k-points. The sums over the Fermi surface are at 300 K, without spin–orbit coupling. The plasma frequency is Drude's, unscreened. All electrons are taken to have one mean free path λ, which isn't calculated. Correlations that make electrons heavier are left out."], "values": {"plasma_frequency_eV": 2.53, "rms_fermi_velocity_1e5_m_per_s": 2.7, "resistivity_times_mean_free_path_1e-16_ohm_m2": 21.4, "lowest_plasma_frequency_eV": 1.46, "highest_plasma_frequency_eV": 3.87, "resistivity_times_mean_free_path_along_best_axis_1e-16_ohm_m2": 9.36, "resistivity_times_mean_free_path_along_worst_axis_1e-16_ohm_m2": 60.4}, "structure": {"cell": {"a": 7.251, "c": 3.571}, "sites": [["Ti", "3f", 0.4064, 0, 0], ["Ti", "3g", 0.7501, 0, 0.5], ["Pt", "1a", 0, 0, 0], ["Te", "2d", "1/3", "2/3", 0.5]], "relaxed_in": "r²SCAN", "starting_structure": "a calculated one from the Open Quantum Materials Database"}, "ground_state": {"method": "r²SCAN", "program": "dft", "energy_above_hull_meV_per_atom": 89, "magnetic_order": "none"}, "notes_on_the_results": {"notes": ["The plasma frequency is 1.46 eV in the ab plane and 3.87 along c, with a root mean square of 2.53. On their own k-mesh, these sums have 0.61 states per eV and atom at the Fermi level.", "The resistivity times λ is 60.4 × 10⁻¹⁶ Ω m² in the ab plane and 9.36 along c, with a harmonic mean of 21.4."]}, "run_times": {"this_property": ["r²SCAN single point with band energies, 2 runs (9 atoms, 396 k-points): 19 s (bands at 56 k-points) and 30 s (bands at 120 k-points) on 4 vCPUs (AMD EPYC).", "r²SCAN single point with band energies, 3 runs (9 atoms, 396 k-points): from 13 s (bands at 294 k-points) to 19 s (bands at 320 k-points) on 16 vCPUs, summing to 50 s.", "BoltzTraP2, band interpolation and Boltzmann transport, 3 runs (9 atoms, 9 bands): from 4 s (56 irreducible k-points) to 4 s (294 irreducible k-points) on 4 vCPUs (Intel Xeon), summing to 12 s.", "Together these used 17 vCPU-minutes."]}}